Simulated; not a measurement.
{"formula": "Ti4TaNb", "space_group": "P-1", "property": "electric field gradients and quadrupole couplings", "method": {"name": "r²SCAN", "program": "dft", "known_error": "In our tests on 74 crystals, 83 quadrupole couplings of various elements lay typically 10% from the measured ones, and within 25% four times in five, though small ones can be far off."}, "notes": ["The gradients are for atoms at rest. Vzz is the tensor's principal value of largest size. A coupling is the size of eQVzz/h, for the isotope's tabulated quadrupole moment Q (Stone, IAEA, INDC(NDS)-0833, 2021). A site's number counts its element's sites in the structure's order.", "Spin–orbit coupling is left out, which can move the gradients at and beside Ta. In our tests it moved some heavy elements' by next to nothing, and Bi's in Bi₂Se₃ by over half."], "caution": "Some of these results are doubtful; see the notes after them.", "values": {"sites": {"Ti1": {"Vzz_1e21_V_per_m2": 2.27, "asymmetry": 0.52, "isotope": "49Ti", "quadrupole_coupling_size_MHz": 13.6, "highest_NQR_line_MHz": 2.82}, "Ti2": {"Vzz_1e21_V_per_m2": 1.94, "asymmetry": 0.69, "isotope": "49Ti", "quadrupole_coupling_size_MHz": 11.6, "highest_NQR_line_MHz": 2.36}, "Ti3": {"Vzz_1e21_V_per_m2": -1.81, "asymmetry": 0.27, "isotope": "49Ti", "quadrupole_coupling_size_MHz": 10.8, "highest_NQR_line_MHz": 2.3}, "Ti4": {"Vzz_1e21_V_per_m2": -0.95, "asymmetry": 0.5, "isotope": "49Ti", "quadrupole_coupling_size_MHz": 5.66, "highest_NQR_line_MHz": 1.18}, "Ta": {"Vzz_1e21_V_per_m2": 3.41, "asymmetry": 0.3, "isotope": "181Ta", "quadrupole_coupling_size_MHz": 261, "highest_NQR_line_MHz": 55.5}, "Nb": {"Vzz_1e21_V_per_m2": 6.76, "asymmetry": 0.54, "Vzz_axis": "towards a neighbouring Ti", "isotope": "93Nb", "quadrupole_coupling_size_MHz": 52.3, "highest_NQR_line_MHz": 8.51}}}, "structure": {"cell": {"a": 4.751, "b": 7.134, "c": 7.268, "alpha": 65.38, "beta": 71.85, "gamma": 73.74}, "sites": [["Ti", "2i", 0.0863, 0.2898, 0.1246], ["Ti", "2i", 0.0868, 0.8657, 0.3923], ["Ti", "2i", 0.2331, 0.4432, 0.624], ["Ti", "2i", 0.3398, 0.6302, 0.1222], ["Ta", "2i", 0.4932, 0.7911, 0.6432], ["Nb", "2i", 0.2976, 0.041, 0.875]], "relaxed_in": "r²SCAN", "starting_structure": "a calculated one from the Alexandria database"}, "ground_state": {"method": "r²SCAN", "program": "dft", "energy_above_hull_meV_per_atom": 80, "magnetic_order": "none"}, "notes_on_the_results": {"notes": ["By Löwdin's projections, Nb's d orbitals hold 4.64 electrons, and dxy + dx²−y² − (dxz + dyz)/2 − dz² is −0.14, with z along the axis of Vzz. These counts move charge from anions to cations, so they compare only between sites with like neighbours, and to about 0.03 electron. A positive imbalance makes Vzz more positive, but uneven p orbitals, which aren't counted, often outweigh it.", "At Ti1, Ti2, Ti3, Ti4 and Ta, a coarser mesh of k-points may change the gradient by up to a quarter, or by 0.04 × 10²¹ V/m² where it is small."]}, "run_times": {"this_property": ["r²SCAN single point with electric field gradients, 2 runs (12 atoms): 34 s (504 k-points) and 52 s (1,008 k-points) on 16 vCPUs (AMD EPYC).", "r²SCAN single point (12 atoms, 504 k-points): 34 s on 16 vCPUs (AMD EPYC).", "Together these used 32 vCPU-minutes."]}}